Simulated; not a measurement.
{"property": "how strain changes a hop's barrier", "host": "fcc Pt", "formula": "Pt", "defect": "an interstitial C", "symbol": "C_i", "method": "Plane-wave PAW DFT, in a supercell of 108 sites with 4×4×4 k-points, Methfessel–Paxton smearing of 0.2 eV and the defect's own symmetry, at 0 K and without vibrations, dispersion or spin–orbit coupling. The starts are the lowest form and the highest saddle of the lowest path for long-range travel that a search with elastic bands had found in r²SCAN, without strain and with an older build. PBEsol relaxed the atoms to 0.005 eV/Å without strain, and to 0.01 at each strain of the series. The saddle, to twice those forces, came from a minimum-mode search on 2×2×2 k-points that tested its curvature and order once but not its ends, and was mostly followed by relaxations across that mode and our own Newton steps along it. r²SCAN and RPBE each moved the atoms again, without strain. Each method has its own lattice and elastic constants, and its cutoff's middle is 390 eV in PBEsol, 570 eV in r²SCAN and 390 eV in RPBE. Each relaxed cell was searched for lower electronic states of that symmetry. A strained one starts from the unstrained structure and magnetic order, so another form may come lower under strain. Dipoles come from the stress less the perfect supercell's, averaged over the defect's own symmetry.", "known_error": "This kind missed its check against measurements. The main methods missed five measured migration volumes, all small and four of them in metals, by 93% of their mean size on average, and one in its sign. PBEsol came within 15% on average of ten activation volumes of diffusion in Cu, Ag, Au and Al, but those are mostly the vacancy's formation. Five interstitials' anisotropies at rest in bcc metals came within 4% on average, though four were measured only as one range. No compound or saddle's anisotropy was checked. The k-mesh suits the barrier and the migration volume, in which its error mostly cancels, but is coarse for each state's own relaxation volume and dipole. ", "definitions": "Strain and stress are positive in tension. The conventional cell's a lies along x and its b in the plane of x and y, and tensors are listed as xx, yy, zz, yz, xz and xy. The elastic dipole is minus the formation energy's slope in the strain, with the atoms' chemical potentials fixed. The relaxation volume is that energy's slope in the pressure, where 1 Å³ is 6.24 meV/GPa. It's the crystal's change of volume at a fixed number of sites. An atom's listed neighbours are only its nearest, and may leave out bonds that are over about a tenth longer. The barrier is the saddle's energy over the lowest form's, which needn't lie beside it, and leaves out the defect's formation. The migration dipole is the saddle's less the mean over the lowest form's orientations, and a positive migration volume means that pressure raises the barrier. Under biaxial strain the crystal is a film on the named plane with a free face, and under uniaxial stress a bar along the named direction with free sides, both by linear elasticity. Slopes are for the printed orientation under each equivalent plane or direction. The series takes at each sign the one that lowers the energy most, as if the defect could turn, and does so for the form and the saddle separately, so it gives the easiest copy of this hop, which needn't be enough for long-range travel. The barrier's slopes hold only while a strain splits the lowest form's orientations by less than kT.", "notes": ["r²SCAN has no value for the lowest form, since the perfect supercell fell into another electronic state.", "r²SCAN has no value for the saddle, since the perfect supercell fell into another electronic state."], "host_crystal": {"space_group": "Fm-3m", "a_b_c_Å": {"PBEsol": [3.918, 3.918, 3.918], "r²SCAN": [3.94, 3.94, 3.94], "RPBE": [3.992, 3.992, 3.992]}, "volume_per_atom_Å3": {"PBEsol": 15.03, "r²SCAN": 15.29, "RPBE": 15.91}, "bulk_modulus_GPa": {"PBEsol": 288, "r²SCAN": 272, "RPBE": 231}, "elastic_constants_in_PBEsol_GPa": {"C11": 359, "C12": 253, "C44": 76}}, "lowest_form": {"structure_in_PBEsol": {"point_group_within_0.04_Å": "-43m", "in_words": "One C lies between the sites, with 4 Pt at 1.91 Å.", "nearest_atoms_Å": ["C 0.00 0.00 0.00", "Pt -1.10 1.10 1.10", "Pt -1.10 -1.10 -1.10", "Pt 1.10 1.10 -1.10", "Pt 1.10 -1.10 1.10"]}, "Bader_charges_and_volumes_in_PBEsol": "C -0.22 e and 6.4 Å³", "elastic_dipole_eV": {"PBEsol": [19.7, 19.7, 19.7, 0.0, 0.0, 0.0], "RPBE": [16.9, 16.9, 16.9, 0.0, 0.0, 0.0]}, "relaxation_volume_Å3": {"PBEsol": 10.9, "RPBE": 11.8}}, "saddle": {"structure_in_PBEsol": {"point_group_within_0.04_Å": "3m", "in_words": "One C lies between the sites, with 3 Pt at 1.88 Å and 4 Pt at 2.52 to 2.54 Å.", "nearest_atoms_Å": ["C 0.00 0.00 0.00", "Pt -1.68 0.58 0.58", "Pt 0.58 0.58 -1.68", "Pt 0.58 -1.68 0.58", "Pt -1.46 -1.46 -1.46", "Pt 0.46 2.45 0.46", "Pt 0.46 0.46 2.45", "Pt 2.45 0.46 0.46"]}, "Bader_charges_and_volumes_in_PBEsol": "C -0.23 e and 6.4 Å³", "elastic_dipole_eV": {"PBEsol": [19.8, 19.8, 19.8, -3.7, -3.7, -3.7], "RPBE": [17.1, 17.1, 17.1, -2.8, -2.8, -2.8]}, "relaxation_volume_Å3": {"PBEsol": 11.0, "RPBE": 11.9}}, "hop": {"largest_moves_between_its_ends": "C by (1.0, 1.0, 1.0) Å", "barrier_eV": {"PBEsol": 1.08, "RPBE": 1.04}, "migration_dipole_eV": {"PBEsol": [0.1, 0.1, 0.1, -3.7, -3.7, -3.7], "RPBE": [0.2, 0.2, 0.2, -2.8, -2.8, -2.8]}, "migration_volume_Å3": {"PBEsol": 0.1, "RPBE": 0.1}, "slopes_of_the_barrier": {"meV_per_%_of_biaxial_strain": {"(1 1 1)": {"PBEsol": -165, "RPBE": -129}, "(1 -1 -1), (1 1 -1), (1 -1 1)": {"PBEsol": 54, "RPBE": 41}}, "meV_per_%_of_strain_under_uniaxial_stress": {"[1 0 0], [0 1 0], [0 0 1]": {"PBEsol": 0, "RPBE": 0}}}, "classical_rates_with_an_assumed_prefactor_of_1e13_per_s": {"at_400_°C": {"log10_of_hops_per_s": {"PBEsol": 4.9, "RPBE": 5.2}, "factor_at_1_GPa_of_pressure": {"PBEsol": 0.99, "RPBE": 0.99}, "range_of_the_methods_in_decades": 0.3}}}, "agreement_of_the_methods": "Each of the defect's volumes and slopes has 2 methods. Of the 4 that aren't close to zero, they agree on every sign, and their range is a median 15% of the largest size.", "series_in_PBEsol": {"hydrostatic_pressure": {"volume_change_%": [-1.5, 0.0, 1.5], "pressure_GPa": [4.5, 0.0, -4.13], "lowest_form": {"mean_distance_from_C_to_its_4_nearest_Pt_Å": [1.9, 1.906, 1.913]}, "saddle": {"mean_distance_from_C_to_its_3_nearest_Pt_Å": [1.868, 1.875, 1.88]}, "barrier_eV": [1.082, 1.08, 1.079]}, "biaxial_strain_on_(1 1 1)_unless_another_is_named": {"strain_%": [-2.0, -1.0, 0.0, 1.0, 2.0], "stress_GPa": [-8.05, -3.65, 0.0, 3.17, 6.1], "volume_change_per_unit_strain": 0.78, "lowest_form": {"mean_distance_from_C_to_its_4_nearest_Pt_Å": [1.901, 1.903, 1.906, 1.91, 1.915]}, "saddle": {"plane": ["(1 -1 -1)", "(1 -1 -1)", null, "(1 1 1)", "(1 1 1)"], "mean_distance_from_C_to_its_3_nearest_Pt_Å": [1.88, 1.876, 1.875, 1.888, 1.903]}, "barrier_eV": [0.925, 1.013, 1.08, 0.93, 0.799]}, "uniaxial_stress_along_[1 0 0]_unless_another_is_named": {"strain_%": [-1.0, 0.0, 1.0], "stress_GPa": [-1.44, 0.0, 1.56], "volume_change_per_unit_strain": 0.17, "lowest_form": {"mean_distance_from_C_to_its_4_nearest_Pt_Å": [1.906, 1.906, 1.907]}, "saddle": {"mean_distance_from_C_to_its_3_nearest_Pt_Å": [1.877, 1.875, 1.876]}, "barrier_eV": [1.041, 1.08, 1.065]}}, "run_times": ["PBEsol relaxation and search for lower states of the perfect supercell, in the DFT code (108 atoms): 98 s on 32 vCPUs (AMD EPYC).", "PBEsol relaxation and search for lower states, in the DFT code (109 atoms): 368 s on 32 vCPUs (Intel Xeon).", "PBEsol relaxations and searches for lower states under strain of the perfect supercell, in the DFT code, 4 runs (108 atoms): 255 to 573 s each on 32 vCPUs (AMD EPYC).", "PBEsol relaxations and searches for lower states under strain, in the DFT code, 3 runs (109 atoms): 530 to 4,168 s each on 32 vCPUs (AMD EPYC 9755, Intel Xeon).", "PBEsol saddle search, in the DFT code (109 atoms): 800 s on 32 vCPUs (AMD EPYC 9755).", "PBEsol saddle search and search for lower states, in the DFT code (109 atoms): 252 s on 32 vCPUs (AMD EPYC).", "PBEsol saddle searches and searches for lower states under strain, in the DFT code, 3 runs (109 atoms): 1,547 to 5,020 s each on 32 vCPUs (AMD EPYC 9755, Intel Xeon).", "r²SCAN relaxation and search for lower states of the perfect supercell, in the DFT code (108 atoms): 297 s on 32 vCPUs (AMD EPYC).", "r²SCAN relaxation and search for lower states, in the DFT code (109 atoms): 728 s on 32 vCPUs (AMD EPYC).", "r²SCAN saddle search and search for lower states, in the DFT code (109 atoms): 6,993 s on 32 vCPUs (Intel Xeon).", "RPBE relaxation and search for lower states of the perfect supercell, in the DFT code (108 atoms): 120 s on 32 vCPUs (AMD EPYC).", "RPBE relaxation and search for lower states, in the DFT code (109 atoms): 788 s on 32 vCPUs (Intel Xeon).", "RPBE saddle search and search for lower states, in the DFT code (109 atoms): 1,312 s on 32 vCPUs (Intel Xeon)."]}